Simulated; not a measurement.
{"formula": "AgGeF5", "space_group": "C2/c", "property": "dielectric response", "method": {"name": "r²SCAN perturbation theory, at 0 K", "program": "dft", "known_error": "In our tests against measurements, in r²SCAN, electronic permittivities under 5, in transition metals' compounds, were typically 10% off (4 crystals), and static ones under 20 were 4% off (85, mostly measured at room temperature)."}, "notes": ["The indices and the reflectance, at normal incidence, hold well below the gap and above the vibrations, and the polarisability is by Clausius and Mossotti's relation. A single permittivity is a mean over directions, and the single index and the reflectance follow from the mean electronic permittivity. The principal indices are listed lowest first, and the birefringence is their spread.", "Tensors have x along a and y in the plane of a and b, and a Born tensor is that of the atom at its site's listed position, with a row for each direction of the field. An element's sites are numbered in the structure's order.", "The listed frequencies are harmonic, at Γ and transverse, with each degenerate set given once. Stability away from Γ wasn't calculated.", "The remaining notes are on the crystal's structure and ground state.", "r²SCAN puts Cu's and Ag's filled d levels too high, so such a compound's gap is typically 1 to 2 eV too narrow, and can close."], "values": {"static_permittivity": 5.78, "electronic_permittivity": 2.19, "ionic_permittivity": 3.59, "refractive_index": 1.48, "principal_refractive_indices": [1.462, 1.482, 1.498], "birefringence": 0.036, "reflectance_below_the_gap": 0.038, "electronic_polarisability_Å3_per_formula_unit": 7.06, "static_permittivity_tensor": [[6.32, 0, 1.66], [0, 4.66, 0], [1.66, 0, 6.35]], "electronic_permittivity_tensor": [[2.2, 0, -0.01], [0, 2.14, 0], [-0.01, 0, 2.24]], "born_charges_e": [{"site": "Ag", "mean": 1.38, "tensor": [[1.4, 0, -0.12], [0, 1.31, 0], [-0.1, 0, 1.42]]}, {"site": "Ge", "mean": 3.68, "tensor": [[3.95, 0.18, 0.32], [0.4, 3.22, 0.08], [0.25, -0.06, 3.87]]}, {"site": "F1", "mean": -1.12, "tensor": [[-1.35, 0, -0.75], [0, -0.63, 0], [-0.75, 0, -1.38]]}, {"site": "F2", "mean": -0.99, "tensor": [[-0.99, -0.32, 0.08], [-0.32, -1.21, -0.07], [0.08, -0.12, -0.76]]}, {"site": "F3", "mean": -0.98, "tensor": [[-1.0, -0.09, 0.19], [-0.11, -0.74, -0.23], [0.22, -0.2, -1.2]]}], "infrared_active_frequencies_cm-1": [73, 84, 115, 127, 131, 173, 186, 200, 206, 237, 275, 305, 333, 340, 357, 428, 514, 628, 633, 639, 645], "permittivity_that_each_adds": [0.21, 0.57, 0.42, 0.09, 0.0, 0.14, 0.02, 0.01, 1.4, 0.03, 0.04, 0.01, 0.0, 0.18, 0.05, 0.04, 0.11, 0.07, 0.03, 0.12, 0.04], "other_optical_frequencies_cm-1": [45, 69, 78, 96, 102, 109, 170, 187, 212, 314, 346, 351, 362, 464, 507, 516, 625, 641], "highest_polar_longitudinal_frequency_cm-1": 696}, "structure": {"cell": {"a": 8.559, "b": 9.719, "c": 6.117, "beta": 125.13}, "sites": [["Ag", "4e", 0, 0.1296, 0.25], ["Ge", "4c", 0.25, 0.25, 0], ["F", "4e", 0, 0.6821, 0.25], ["F", "8f", 0.1588, 0.0887, 0.0122], ["F", "8f", 0.2378, 0.3068, 0.2651]], "relaxed_in": "r²SCAN", "starting_structure": "a calculated one from the Alexandria database"}, "ground_state": {"method": "r²SCAN", "program": "dft", "energy_above_hull_meV_per_atom": 0, "magnetic_order": "none"}, "notes_on_the_results": {"notes": ["Of the 3.59 that the ions add to the mean permittivity, 1.40 comes from the vibration at 206 cm⁻¹ (kinetic energy 55% F and 44% Ge), 0.57 from that at 84 cm⁻¹ (59% Ag, 25% F and 16% Ge) and 0.42 from that at 115 cm⁻¹ (55% Ag, 30% F and 15% Ge). The lowest vibration that adds 0.1 or more is at 73 cm⁻¹ (49% Ag, 29% Ge and 23% F), and adds 0.21. The polar vibrations' mean frequency, weighted by what each adds and taken over inverse squares, is 133 cm⁻¹.", "The lowest optical vibration's kinetic energy is 67% F and 33% Ag, and the highest one's 72% F and 28% Ge.", "The structure's symmetry forbids piezoelectricity."]}, "run_times": {"this_property": ["r²SCAN DFPT Γ-point phonons, permittivity and Born charges with their ground state (14 atoms, 80 k-points, further k-points of its own for the field's response): 54 s on 16 vCPUs (AMD EPYC)."]}}